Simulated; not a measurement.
{"formula": "La2Cu4Zn3Ga", "space_group": "P-4m2", "property": "electric field gradients and quadrupole couplings", "method": {"name": "r²SCAN", "program": "dft", "known_error": "In our tests on 74 crystals, 83 quadrupole couplings of various elements lay typically 10% from the measured ones, and within 25% four times in five, though small ones can be far off."}, "notes": ["The gradients are for atoms at rest. Vzz is the tensor's principal value of largest size. A coupling is the size of eQVzz/h, for the isotope's tabulated quadrupole moment Q (Stone, IAEA, INDC(NDS)-0833, 2021). A site's number counts its element's sites in the structure's order."], "caution": "Some of these results are doubtful; see the notes after them.", "values": {"sites": {"La": {"Vzz_1e21_V_per_m2": 2.03, "asymmetry": 0.63, "isotope": "139La", "quadrupole_coupling_size_MHz": 10.1, "highest_NQR_line_MHz": 2.08}, "Cu1": {"Vzz_1e21_V_per_m2": 5.76, "asymmetry": 0.0, "Vzz_axis": "along c", "isotope": "63Cu", "quadrupole_coupling_size_MHz": 30.7, "highest_NQR_line_MHz": 15.3}, "Cu2": {"Vzz_1e21_V_per_m2": 4.61, "asymmetry": 0.0, "Vzz_axis": "along c", "isotope": "63Cu", "quadrupole_coupling_size_MHz": 24.5, "highest_NQR_line_MHz": 12.3}, "Cu3": {"Vzz_1e21_V_per_m2": 1.61, "asymmetry": 0.74, "Vzz_axis": "at right angles to c", "isotope": "63Cu", "quadrupole_coupling_size_MHz": 8.55, "highest_NQR_line_MHz": 4.65}, "Zn1": {"Vzz_1e21_V_per_m2": 1.04, "asymmetry": 0.0, "isotope": "67Zn", "quadrupole_coupling_size_MHz": 3.06, "highest_NQR_line_MHz": 0.919}, "Zn2": {"Vzz_1e21_V_per_m2": -1.31, "asymmetry": 0.32, "isotope": "67Zn", "quadrupole_coupling_size_MHz": 3.85, "highest_NQR_line_MHz": 1.13}, "Ga": {"Vzz_1e21_V_per_m2": -2.21, "asymmetry": 0.0, "isotope": "69Ga", "quadrupole_coupling_size_MHz": 9.13, "highest_NQR_line_MHz": 4.57}}}, "structure": {"cell": {"a": 4.376, "c": 9.489}, "sites": [["La", "2g", 0, 0.5, 0.2448], ["Cu", "1a", 0, 0, 0], ["Cu", "1b", 0.5, 0.5, 0], ["Cu", "2g", 0, 0.5, 0.6258], ["Zn", "1c", 0.5, 0.5, 0.5], ["Zn", "2g", 0, 0.5, 0.8825], ["Ga", "1d", 0, 0, 0.5]], "relaxed_in": "r²SCAN", "starting_structure": "a calculated one from the Alexandria database"}, "ground_state": {"method": "r²SCAN", "program": "dft", "energy_above_hull_meV_per_atom": 53, "magnetic_order": "none"}, "notes_on_the_results": {"notes": ["By Löwdin's projections, Cu1's d orbitals hold 9.78 electrons, and dxy + dx²−y² − (dxz + dyz)/2 − dz² is +0.01, with z along the axis of Vzz; Cu2's d orbitals hold 9.78 electrons, and dxy + dx²−y² − (dxz + dyz)/2 − dz² is +0.01, with z along the axis of Vzz; Cu3's d orbitals hold 9.73 electrons, and dxy + dx²−y² − (dxz + dyz)/2 − dz² is −0.01, with z along the axis of Vzz. These counts move charge from anions to cations, so they compare only between sites with like neighbours, and to about 0.03 electron. A positive imbalance makes Vzz more positive, but uneven p orbitals, which aren't counted, often outweigh it.", "At La, Zn1, Zn2 and Ga, a coarser mesh of k-points may change the gradient by up to a quarter, or by 0.04 × 10²¹ V/m² where it is small."]}, "run_times": {"this_property": ["r²SCAN single point with electric field gradients (10 atoms, 2,028 k-points): 46 s on 16 vCPUs (AMD EPYC).", "r²SCAN single point with electric field gradients (10 atoms, 1,024 k-points): 92 s on 4 vCPUs (AMD EPYC).", "r²SCAN single point (10 atoms, 486 k-points): 68 s on 4 vCPUs (AMD EPYC).", "Together these used 23 vCPU-minutes."]}}